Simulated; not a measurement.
{"formula": "Sc3Pd2In4", "space_group": "P-6", "property": "relaxed structure and formation energy", "method": {"name": "r²SCAN", "program": "dft", "known_error": "On alloys and other crystals with few anions or none in our tests, it missed measured formation enthalpies by 0.05 eV per atom and volumes by 1.5% on average. Its competing phases and elements may have used any of our builds. Put on one zero, their energies agreed within 0.13 meV per atom in nine of ten, but about one magnetic run in fifty ended in another state."}, "notes": ["A learned potential took the relaxation's first steps, and DFT finished it. No distortion of lower symmetry was looked for, except any that an order of spins or orbitals brings, so the crystal may be unstable against one.", "The hull is built from a list of measured and predicted phases of these elements, in the same method. Most of those were relaxed by a learned potential and then loosely by DFT, which in a few left the potential's cell as it was.", "In our tests the cohesive energies of 22 transition metals missed by 0.4 eV per atom on average, and a compound carries its elements' errors in proportion.", "The states at the Fermi level are averaged over about 0.1 eV.", "A label such as Pd1 counts that element's sites, in the structure's order.", "The formation energy is relative to hcp Sc (ferromagnetic in r²SCAN, unlike the real metal; the moments lower that metal by about 40 meV per Sc atom), fcc Pd (ferromagnetic in r²SCAN, unlike the real metal; the moments lower that metal by about 10 meV per Pd atom) and tetragonal In.", "Our list of phases has no other structure of this formula, so none was compared."], "values": {"formation_energy_eV_per_atom": -0.724, "energy_above_hull_meV_per_atom": 0, "cohesive_energy_eV_per_atom": 4.04, "band_gap_eV": 0.0, "states_at_fermi_level_per_eV_per_atom": 0.26, "unenhanced_sommerfeld_coefficient_mJ_per_K2_per_mol_of_atoms": 0.62, "density_g_per_cm3": 7.3, "volume_Å3_per_atom": 20.41, "magnetic_order": "none", "dimensions_of_bonding": 3, "is_polar": false, "nearest_neighbours_Å": {"Pd–In": 2.72, "Sc–Pd": 2.83, "In–In": 2.87}, "neighbours": {"Sc": "3 Pd (2 at 2.83 and 1 at 3.04 Å), 8 In at 3.11 to 3.34 Å and 2 Sc at 3.56 Å", "Pd1": "6 In at 2.72 Å and 3 Sc at 3.04 Å", "Pd2": "6 Sc at 2.83 Å and 3 In at 2.85 Å", "In1": "5 In (3 at 2.87 and 2 at 3.56 Å) and 6 Sc at 3.12 Å", "In2": "3 Pd (2 at 2.72 and 1 at 2.85 Å), 1 In at 2.87 Å and 6 Sc (2 at 3.11, 2 at 3.18 and 2 at 3.34 Å)"}, "shortest_distances_of_other_pairs_Å": {"Pd–Pd": 3.56}, "lowest_mixture_of_other_formulas": [{"formula": "Sc3Pd2In3", "space_group": "P-62m", "share_of_atoms": 0.593, "formation_energy_eV_per_atom": -0.763, "structure_is_from": "OQMD"}, {"formula": "ScPdIn2", "space_group": "I4mm", "share_of_atoms": 0.296, "formation_energy_eV_per_atom": -0.673, "structure_is_by_analogy": true}, {"formula": "ScIn2", "space_group": "Cmmm", "share_of_atoms": 0.111, "formation_energy_eV_per_atom": -0.467, "structure_is_from": "the Materials Project"}], "energy_above_that_mixture_meV_per_atom": -20}, "structure": {"cell": {"a": 7.717, "c": 3.562}, "sites": [["Sc", "3j", 0.0289, 0.4075, 0], ["Pd", "1a", 0, 0, 0], ["Pd", "1d", "1/3", "2/3", 0.5], ["In", "1f", "2/3", "1/3", 0.5], ["In", "3k", 0.2664, 0.2679, 0.5]], "relaxed_in": "r²SCAN", "before_relaxation": {"source": "a guess, made by putting other elements into another crystal's structure, and relaxing or resizing it with learned potentials", "space_group": "P-6", "cell": {"a": 7.737, "c": 3.536}, "sites": [["Sc", "3j", 0.0309, 0.4071, 0], ["Pd", "1a", 0, 0, 0], ["Pd", "1d", "1/3", "2/3", 0.5], ["In", "1f", "2/3", "1/3", 0.5], ["In", "3k", 0.2686, 0.2683, 0.5]]}}, "notes_on_the_results": {"notes": ["The relaxed crystal is itself among the listed phases, one built by analogy with a form of Gd₃Pd₂In₄.", "No lower state came from starting with parallel spins."]}, "run_times": {"relaxation_and_ground_state": ["The learned potential PET-MAD, first guess at the structure, which DFT may not use (9 atoms): 11 s on 4 vCPUs (AMD EPYC).", "r²SCAN single point, 5 runs (9 atoms): from 10 s (250 k-points, light settings) to 26 s (686 k-points) on 4 vCPUs (AMD EPYC), summing to 94 s.", "r²SCAN relaxation (9 atoms, 275 k-points, 4 steps): 9 s on 16 vCPUs (AMD EPYC).", "r²SCAN single point with band energies (9 atoms, 275 k-points, bands at 156 k-points): 9 s on 16 vCPUs (AMD EPYC).", "Together these used 12 vCPU-minutes."]}}